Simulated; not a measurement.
{"formula": "Rb2NaFeF6", "space_group": "Fm-3m", "property": "Bader charges", "method": {"name": "r²SCAN+U (U = 2.5 eV on Fe), with Bader's analysis of the density", "program": "our DFT code", "known_error": "In our tests on over 100 crystals, our DFT code's and VASP's mean charges of an element differed by 0.01 e in the median, and by about 0.3 e at most, in perchlorates, where our DFT code's match a calculation with all the electrons."}, "notes": ["A Bader charge is not an oxidation state: in a salt it's usually smaller, and in an alloy it also counts how the atoms share the space.", "Our own script averages the atoms' charges, and gives any maximum of the density on a bond between two like atoms of a non-metal or metalloid to those atoms.", "The remaining notes are on the crystal's structure and ground state.", "In our tests on five chlorides and bromides, the gap in r²SCAN with a U was up to 1.5 eV too narrow. We have tested no fluoride, whose gap may be several eV too narrow.", "r²SCAN+U can choose the wrong magnetic order, or give one to a crystal that really has none."], "structure": {"cell": {"a": 8.444}, "sites": [["Rb", "8c", 0.25, 0.25, 0.25], ["Na", "4a", 0, 0, 0], ["Fe", "4b", 0.5, 0.5, 0.5], ["F", "24e", 0.2694, 0, 0]], "relaxed_in": "r²SCAN+U (U = 2.5 eV on Fe)", "starting_structure": "a measured one from the Crystallography Open Database"}, "values": {"mean_charges_e": {"Rb": 0.91, "Na": 0.9, "Fe": 2.12, "F": -0.81}, "mean_basin_volumes_Å3": {"Rb": 23.5, "Na": 7.8, "Fe": 7.1, "F": 14.8}}, "ground_state": {"method": "r²SCAN+U", "program": "our DFT code", "energy_above_hull_meV_per_atom": 0, "magnetic_order": "antiferromagnetic"}, "run_times": {"this_property": ["Our DFT code, r²SCAN+U single point with Bader charges (20 atoms, 216 k-points, spin-polarised): 18 s on 16 vCPUs (AMD EPYC)."]}}